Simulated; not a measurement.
{"title": "A matched pair for the selective deposition of HfO₂: HfCl₄, with BuSH as the inhibitor, on nitrided Si and on SiO₂", "precursor": "HfCl₄ [hafnium tetrachloride]", "inhibitor": "BuSH [butanethiol]", "series": ["Selective deposition: HfCl₄ [hafnium tetrachloride], after BuSH [butanethiol], on two surfaces. The first is each member in turn, and the second is amorphous SiO₂ with 4.1 OH per nm²"], "method": "Plane-wave PAW DFT, on periodic slabs. Learned potentials quenched any glass and proposed the poses and paths, and r²SCAN+rVV10 refined the lowest, so it gives the structures, bond lengths and charges. The other functionals' energies are single points on those structures, with hybrids only where the slab has a gap. A lower pose or path may exist, and only a few sorts of first reaction were searched. On a layer those were up to three sorts at what is left of the surface, and one attack on the inhibitor.", "known_errors": "Such calculations failed our test of whether they predict a measured selectivity. A kinetic rule, which we fixed beforehand, turned their energies into a call of growth on one surface, on the other, or with no selectivity. It was right for 22 of 50 published cases (44%), where always saying “no selectivity” is right for 25. Of the 25 selective cases it got 6 and had 3 backwards, and it called 9 of the other 25 selective. Where all the functionals agreed it was right for 19 of 38. On 24 further cases it got 11, as does that same guess. This tests the slabs, the energies and that rule together, and says nothing of any one energy's accuracy. The simpler comparisons of rates that are given here weren't tested themselves, and neither they nor the methods' agreement should be read as a forecast of whether or where a film grows. Each surface is one small, ideal patch, which is taken to stay as it is. A rate is that of the most reactive site that was found, however scarce, so a face with few such sites can seem as reactive as one with many. Steps, grain boundaries, dirt, later reactions, the precursor's decomposition in the gas and the growth of nuclei are left out, so a ratio of first steps' rates isn't a film's selectivity. This method's transition states missed our check against measurements: r²SCAN+rVV10 put 18 of 19, mostly of small molecules on silicon and metals, lower against the gas than experiments do, and was off by 0.38 eV on average (76% of their mean size, or 3.7 decades in a rate at 250 °C), and rev-vdW-DF2 by 0.30 eV (59%). A second check judged r²SCAN+rVV10's mean errors by pass marks that we fixed beforehand. Its measurements are mostly of small molecules, and its desorptions mostly of weakly bound ones, near 200 K. The 55 free-energy barriers to desorption from metals were 22% off, mostly too high, which passes, but is no better than guessing one value for all (rev-vdW-DF2 was 30% off, mostly too low, and misses). Without Au and Ag r²SCAN+rVV10's error is 32%, which would miss. The 31 on bare oxides and graphite were 18% off, which passes (rev-vdW-DF2 was 29% off, and misses). The 20 prefactors of desorption were 1.5 decades off, mostly too high, which only just passes, but is no better than guessing one value for all. The 16 free-energy barriers to a first reaction on metals were 26% off, mostly too low, which misses (rev-vdW-DF2 was 26% off, mostly too low, and misses). The 14 free-energy barriers to a layer's decomposition on metals were 51% off, mostly too high, which misses, and is no better than guessing one value for all (rev-vdW-DF2 was 50% off, and misses). The worst was four times too high, in a perfect layer that left its fragments no free site, and 3 more layers gave no value. The 10 chances that a precursor reacts at a collision were 4.2 decades off, too high in 8, which misses, and is no better than guessing one value for all (rev-vdW-DF2 was 4.0 decades off, too high in 8, and misses). About half of those references are our estimates from the dose that saturates a face, whereas the calculation is for its best site. The 12 chances that H₂ or CH₄ reacts at a collision with a metal were 1.6 decades off, too high in 12, which passes (rev-vdW-DF2 was 1.0 decades off, too high in 10, and passes). The 43 full layers' densities were 27% off, which misses. On metals the outcome was right for 42 of 43 molecules that react on heating, and 18 of 27 that leave whole, which misses. Another 5 of its slowest cases hadn't ended. No rate was checked for a precursor of Mo, Ru or Hf, on a native oxide, or for any precursor on a layer. The SiO₂ slab isn't in its lowest form. The values here count from the slab as it was prepared, unless they say otherwise.", "definitions": "Energies are electronic ones, in eV, with no zero-point term. A binding energy, a top and a reaction energy count from the surface and the molecule apart, and are negative where they lie lower. A reaction's top is its highest saddle, or what stands in for one, and its products may lie higher still. Its barrier is that top above the whole molecule's bound state, as it's given. No barrier was searched between that state and the gas or a path's start, so the desorption barrier is taken as the binding's size. A reaction's values are those of the site where its path was followed, and its product may lie lower at another. A table of the fastest reaction's rates takes each method's own fastest at each temperature. But on a layer each reaction's way in from the gas was followed too, and gives the top where it's the harder step. A layer's loss counts from the intact layer, with any co-reactant apart. It's that of one of the better-held molecules, so a weaker one may go sooner, and the last ones later. A method that has no value for it is given r²SCAN+rVV10's in the fates. Those and the uptakes are a freshly dosed layer's, before any co-reactant. A star marks what is bound to the surface, and ·H a molecule or ligand that has taken up a hydrogen.", "rates": {"about": "Rates are by transition-state theory, from each named method's energies on r²SCAN+rVV10's structures, with a value for each temperature. The spread is the range of the methods' logarithms. rev-vdW-DF2 and optB88-vdW are close kin, so their agreement shows little. Gases are ideal, with their translation, rigid rotation, symmetry number and spin. Calculated vibrations are r²SCAN+rVV10's harmonic ones, of the whole molecule and of the surface's light atoms that it engages. A small imaginary one counts as real, and any under 50 cm⁻¹ is raised to that. Vibrations from the clean face are r²SCAN+rVV10's harmonic ones for the same sort of state without the inhibitor, so they leave out any entropy that crowding takes. Estimated vibrations come from a rule of ours, which turns a gas's rigid motions into soft vibrations and is fitted to calculated ones, so their prefactors are only typical ones. On 919 calculated states, most of them outside that fit, it misses the free energy's thermal part by 12% on average (about 13-fold in a rate at 280 °C), and by far more with bulky ligands, so it's shifted to match a like calculated state where there is one. Every site is taken to cover 0.2 nm², to match the calculated one, to ignore its neighbours and to trap each molecule that strikes it while it's empty. Desorption follows from that by detailed balance. “At once” marks a constant over kT/h, about 10¹³ s⁻¹, where this theory fails and no spread is given. A reaction's rate is how fast an unreacted site is converted for good, if that were its only reaction. A product can fall back until its by-product leaves, or until a further step uses it up, which is assumed to take a second. Only the time that a site spends unreacted is counted, so a rate can exceed that step's. A layer's group that leaves as a molecule counts as lost only once it's in the gas. The rate includes the wait for a molecule, so it can't exceed the collisions, and methods that all reach that limit may still differ on the barrier. Tunnelling, other conformers and a weakly bound molecule's free gliding are left out, so the spread isn't the whole error. These are single steps on an ideal face, and not rates of growth.", "celsius": [150, 250, 350], "pressures_Pa": {"precursor": 10, "inhibitor": 100}}, "surfaces": {"nitrided Si": {"is": "Si(100)-(2×1), with one NH₂ and one H on each dimer, and every NH₂ on the same side of the row", "slab's_band_edges_from_the_vacuum_eV": {"r²SCAN+rVV10": {"highest_filled": -4.52, "lowest_empty": -3.01}, "HSE06-D3(BJ)": {"highest_filled": -4.82, "lowest_empty": -2.85}}}, "SiO₂": {"is": "amorphous SiO₂ with 4.1 OH per nm²", "note": "This is one patch of 1.5 nm² of one glass, whose sites differ from each other and from other patches'. It has strained small rings, and hollows about 5 Å deep.", "slab's_band_edges_from_the_vacuum_eV": {"r²SCAN+rVV10": {"highest_filled": -8.15, "lowest_empty": -1.93}, "HSE06-D3(BJ)": {"highest_filled": -9.09, "lowest_empty": -1.75}}}}, "precursor_on_the_clean_surfaces": {"nitrided Si": {"cell": "1.18 nm², 88 atoms before the gas, 2×2 k-points and 510 eV", "whole_molecule": {"held_by": "2 bonds between its Hf and the face's N", "shortest_distances_Å": {"its Hf to the face's N": 2.41}, "its_most_stretched_bond": "Hf–Cl, by 5%", "binding_energy_eV": {"r²SCAN+rVV10": -1.83, "rev-vdW-DF2": -1.6, "optB88-vdW": -1.76, "HSE06-D3(BJ)": -2.0, "ωB97M-V": -2.06, "spread": "0.46 eV (25%)"}, "vibrations": "calculated", "desorption": {"log10_prefactor_per_second_at_250_C": 18.4, "log10_rate_constant_per_second": {"r²SCAN+rVV10": [-1.7, 2.1, 4.7], "rev-vdW-DF2": [1.0, 4.3, 6.6], "optB88-vdW": [-1.0, 2.7, 5.2], "HSE06-D3(BJ)": [-3.8, 0.4, 3.3], "ωB97M-V": [-4.5, -0.1, 2.8], "spread": [5.5, 4.4, 3.8]}}}, "fastest_reaction_by_r²SCAN+rVV10_at_250_C": {"equation": "N–H* + HfCl₄ → N–HfCl₃* + HCl (one of its paths)", "doubts": ["Some of these results are doubtful; see the notes after them."], "sort": "exchange of its Cl with the face's N–H", "lengths_at_its_top_Å": {"N–H, parting": 2.49, "Hf–Cl, parting": 4.37, "Hf–N, forming": 2.01}, "barrier_eV": {"r²SCAN+rVV10": 1.47, "rev-vdW-DF2": 1.33, "optB88-vdW": 1.35, "HSE06-D3(BJ)": 1.42, "ωB97M-V": 1.54, "spread": "0.21 eV (14%)"}, "top_eV": {"r²SCAN+rVV10": -0.36, "rev-vdW-DF2": -0.27, "optB88-vdW": -0.42, "HSE06-D3(BJ)": -0.59, "ωB97M-V": -0.52, "spread": "0.32 eV (89%)"}, "desorption_barrier_of_the_by_product_eV": {"r²SCAN+rVV10": 0.37, "rev-vdW-DF2": 0.34, "optB88-vdW": 0.39, "HSE06-D3(BJ)": 0.39, "ωB97M-V": 0.36, "spread": "0.05 eV (14%)"}, "vibrations": "calculated", "log10_prefactor_per_second_at_250_C": 14.5, "notes_on_the_results": {"doubts": ["Its saddle is very loose, or another motion's."]}}, "log10_rate_of_the_fastest_reaction_per_site_per_second": {"r²SCAN+rVV10": [-3.1, 0.5, 2.2], "rev-vdW-DF2": [-1.2, 1.6, 1.7], "optB88-vdW": [-2.0, 1.4, 2.5], "HSE06-D3(BJ)": [-2.7, 0.9, 3.1], "ωB97M-V": [-3.9, -0.1, 2.3], "spread": [2.7, 1.7, 1.4]}, "other_reactions": [{"equation": "N–H* + HfCl₄ → N–HfCl₃* + HCl (one of its paths)", "notes_on_the_results": {"doubts": ["At its path's end the HCl has given its proton to another atom, so its desorption energy includes its forming again."]}}, {"equation": "Si–H* + HfCl₄ → Si–HfCl₃* + HCl", "r²SCAN+rVV10": {"top_eV": 0.51, "the_same_with_the_product_settled_to_a_lower_form_which_the_rates_do_not_use_eV": 0.63}}]}, "SiO₂": {"whole_molecule": {"held_by": "2 bonds between its Hf and the face's O and 2 hydrogen bonds between its Cl and the face's H", "shortest_distances_Å": {"its Hf to the face's O": 2.32, "its Cl to the face's H": 2.36}, "its_most_stretched_bond": "Hf–Cl, by 6%", "bader_charge_of_the_bound_molecule_e": -0.04, "binding_energy_eV": {"r²SCAN+rVV10": -1.32, "rev-vdW-DF2": -1.03, "optB88-vdW": -1.28, "HSE06-D3(BJ)": -1.36, "ωB97M-V": -1.44, "spread": "0.41 eV (31%)"}, "vibrations": "calculated", "desorption": {"log10_prefactor_per_second_at_250_C": 17.4, "log10_rate_constant_per_second": {"r²SCAN+rVV10": [3.0, 5.7, 7.6], "rev-vdW-DF2": [6.4, 8.5, 9.9], "optB88-vdW": [3.5, 6.2, 8.0], "HSE06-D3(BJ)": [2.5, 5.4, 7.3], "ωB97M-V": [1.6, 4.6, 6.7], "spread": [4.8, 3.9, 3.2]}}}, "fastest_reaction_by_r²SCAN+rVV10_at_250_C": {"equation": "O–H* + HfCl₄ → O–HfCl₃* + HCl", "sort": "exchange of its Cl with the face's O–H", "lengths_at_its_top_Å": {"O–H, parting": 1.39, "H–Cl, forming": 1.43, "Hf–O, forming": 2.1}, "barrier_eV": {"r²SCAN+rVV10": 0.59, "rev-vdW-DF2": 0.57, "optB88-vdW": 0.59, "HSE06-D3(BJ)": 0.63, "ωB97M-V": 0.72, "spread": "0.15 eV (25%)"}, "top_eV": {"r²SCAN+rVV10": -0.73, "rev-vdW-DF2": -0.47, "optB88-vdW": -0.69, "HSE06-D3(BJ)": -0.73, "ωB97M-V": -0.72, "spread": "0.26 eV (36%)"}, "desorption_barrier_of_the_by_product_eV": {"r²SCAN+rVV10": 0.5, "rev-vdW-DF2": 0.4, "optB88-vdW": 0.49, "HSE06-D3(BJ)": 0.43, "ωB97M-V": 0.49, "spread": "0.10 eV (20%)"}, "vibrations": "calculated", "log10_prefactor_per_second_at_250_C": 12.5}, "log10_rate_of_the_fastest_reaction_per_site_per_second": {"r²SCAN+rVV10": [4.2, 4.1, 4.0], "rev-vdW-DF2": [4.1, 3.7, 3.1], "optB88-vdW": [4.2, 4.1, 4.0], "HSE06-D3(BJ)": [4.2, 4.1, 4.0], "ωB97M-V": [4.1, 4.1, 4.0], "spread": [0.1, 0.4, 0.9]}}}, "inhibitor_on_the_clean_surfaces": {"nitrided Si": {"cell": "1.18 nm², 88 atoms before the gas, 2×2 k-points and 510 eV", "whole_molecule": {"held_by": "no bond or hydrogen bond, going by distances", "shortest_distances_Å": {"its S to the face's H": 2.74}, "binding_energy_eV": {"r²SCAN+rVV10": -0.54, "rev-vdW-DF2": -0.53, "optB88-vdW": -0.66, "HSE06-D3(BJ)": -0.61, "ωB97M-V": -0.58, "spread": "0.13 eV (24%)"}, "vibrations": "calculated", "desorption": {"log10_prefactor_per_second_at_250_C": 16.5, "log10_rate_constant_per_second": {"r²SCAN+rVV10": [11.4, 12.4, 13.1], "rev-vdW-DF2": [11.5, 12.5, "at once"], "optB88-vdW": [10.0, 11.2, 12.1], "HSE06-D3(BJ)": [10.5, 11.7, 12.4], "ωB97M-V": [10.9, 12.0, 12.7], "spread": [1.5, 1.3, null]}}}, "fastest_reaction_by_r²SCAN+rVV10_at_250_C": {"equation": "NH₂* + BuSH → SBu* + NH₃", "sort": "condensation of its S–H with the face's N–H group", "lengths_at_its_top_Å": {"S–H, parting": 2.26, "H–N, forming": 1.03, "Si–S, forming": 2.83}, "barrier_eV": {"r²SCAN+rVV10": 0.51, "rev-vdW-DF2": 0.43, "optB88-vdW": 0.51, "HSE06-D3(BJ)": 0.47, "ωB97M-V": 0.6, "spread": "0.17 eV (33%)"}, "top_eV": {"r²SCAN+rVV10": -0.03, "rev-vdW-DF2": -0.1, "optB88-vdW": -0.15, "HSE06-D3(BJ)": -0.15, "ωB97M-V": 0.03, "spread": "0.18 eV"}, "the_same_with_the_product_settled_to_a_lower_form_which_the_rates_do_not_use_eV": {"r²SCAN+rVV10": -0.64, "rev-vdW-DF2": -0.65, "optB88-vdW": -0.74, "HSE06-D3(BJ)": -0.78, "ωB97M-V": -0.69, "spread": "0.14 eV (22%)"}, "desorption_barrier_of_the_by_product_eV": {"r²SCAN+rVV10": 0.32, "rev-vdW-DF2": 0.3, "optB88-vdW": 0.33, "HSE06-D3(BJ)": 0.33, "ωB97M-V": 0.36, "spread": "0.06 eV (19%)"}, "vibrations": "calculated", "log10_prefactor_per_second_at_250_C": 10.2}, "log10_rate_of_the_fastest_reaction_per_site_per_second": {"r²SCAN+rVV10": [-2.5, -2.3, -2.1], "rev-vdW-DF2": [-1.8, -1.7, -1.6], "optB88-vdW": [-1.1, -1.1, -1.1], "HSE06-D3(BJ)": [-1.1, -1.2, -1.2], "ωB97M-V": [-3.2, -2.8, -2.6], "spread": [2.1, 1.7, 1.5]}, "other_reactions": [{"equation": "BuSH → SBu* + H*, by S–H scission, opening one of the face's Si–Si bonds"}]}, "SiO₂": {"whole_molecule": {"held_by": "2 hydrogen bonds between its S and the face's H", "shortest_distances_Å": {"its S to the face's H": 2.17}, "bader_charge_of_the_bound_molecule_e": 0.09, "binding_energy_eV": {"r²SCAN+rVV10": -0.94, "rev-vdW-DF2": -0.9, "optB88-vdW": -1.14, "HSE06-D3(BJ)": -1.03, "ωB97M-V": -0.94, "spread": "0.24 eV (26%)"}, "vibrations": "calculated", "desorption": {"log10_prefactor_per_second_at_250_C": 17.4, "log10_rate_constant_per_second": {"r²SCAN+rVV10": [7.6, 9.5, 10.8], "rev-vdW-DF2": [8.1, 9.9, 11.1], "optB88-vdW": [5.2, 7.5, 9.1], "HSE06-D3(BJ)": [6.5, 8.6, 10.0], "ωB97M-V": [7.6, 9.5, 10.8], "spread": [2.9, 2.4, 2.0]}}}, "fastest_reaction_by_r²SCAN+rVV10_at_250_C": {"equation": "OH* + BuSH → SBu* + H₂O", "sort": "condensation of its S–H with the face's O–H group", "lengths_at_its_top_Å": {"S–H, parting": 1.68, "Si–O, parting": 1.74, "H–O, forming": 1.16, "Si–S, forming": 2.47}, "barrier_eV": {"r²SCAN+rVV10": 1.61, "rev-vdW-DF2": 1.58, "optB88-vdW": 1.62, "HSE06-D3(BJ)": 1.64, "ωB97M-V": 1.73, "spread": "0.15 eV (9%)"}, "top_eV": {"r²SCAN+rVV10": 0.67, "rev-vdW-DF2": 0.68, "optB88-vdW": 0.47, "HSE06-D3(BJ)": 0.61, "ωB97M-V": 0.79, "spread": "0.32 eV (48%)"}, "desorption_barrier_of_the_by_product_eV": {"r²SCAN+rVV10": 0.2, "rev-vdW-DF2": 0.06, "optB88-vdW": 0.13, "HSE06-D3(BJ)": 0.06, "ωB97M-V": 0.17, "spread": "0.14 eV (70%)"}, "vibrations": "calculated", "log10_prefactor_per_second_at_250_C": 11.9}, "log10_rate_of_the_fastest_reaction_per_site_per_second": {"r²SCAN+rVV10": [-8.5, -7.0, -5.9], "rev-vdW-DF2": [-8.6, -7.1, -6.0], "optB88-vdW": [-6.6, -5.1, -4.3], "HSE06-D3(BJ)": [-7.8, -6.4, -5.4], "ωB97M-V": [-10.0, -8.1, -6.9], "spread": [3.4, 3.0, 2.6]}, "other_reactions": [{"equation": "BuSH → SBu* + H*, by S–H scission, opening one of the face's Si–O bonds", "notes_on_the_results": {"doubts": ["At 250 °C its product mostly falls back.", "A path with a saddle 0.12 eV lower was passed over, for its poorer product or its other stages."]}}]}}, "inhibitor_layers": {"nitrided Si": {"form": "a layer of C₄H₉S from BuSH, held by S–Si bonds, in place of some of the face's NH₂ (BuSH + NH₂* → C₄H₉S* + NH₃)", "molecules_in_the_cell": 4, "molecules_per_nm2": 3.4, "height_Å": 4.2, "bonds_to_the_face": {"S–Si": {"for_each_molecule": 1.0, "mean_Å": 2.14}}, "share_of_the_face_hidden_from_above": 0.92, "widest_opening_from_above_Å": 0.7, "widest_opening_with_one_missing_Å": 3.3, "energy_of_adding_the_first_eV": {"r²SCAN+rVV10": -0.64, "rev-vdW-DF2": -0.66, "optB88-vdW": -0.74, "HSE06-D3(BJ)": -0.77, "ωB97M-V": -0.68, "spread": "0.13 eV (20%)"}, "loss_by_heat": {"equation": "C₄H₉S* → C₄H₈ + SH*", "top_eV": {"r²SCAN+rVV10": 2.61, "rev-vdW-DF2": 2.39, "optB88-vdW": 2.39, "HSE06-D3(BJ)": 2.76, "spread": "0.37 eV (14%)"}, "reaction_energy_with_the_by_product_in_the_gas_eV": {"r²SCAN+rVV10": 1.31, "rev-vdW-DF2": 1.19, "optB88-vdW": 1.34, "HSE06-D3(BJ)": 1.38, "spread": "0.19 eV (15%)"}, "vibrations": "calculated", "log10_rate_per_molecule_per_second": {"r²SCAN+rVV10": [-14.4, -8.9, -5.1], "rev-vdW-DF2": [-11.8, -6.7, -3.3], "optB88-vdW": [-11.7, -6.7, -3.2], "HSE06-D3(BJ)": [-16.2, -10.3, -6.3], "spread": [4.5, 3.6, 3.1]}}, "notes_on_the_results": {"doubts": ["By r²SCAN+rVV10 this form wouldn't be taken up in 100 s at 100 Pa and then stay for a second, between 100 and 300 °C, so the layer may not form."]}}, "SiO₂": {"form": "a layer of C₄H₉S from BuSH, held by S–Si bonds, in place of some of the face's OH (BuSH + OH* → C₄H₉S* + H₂O)", "molecules_in_the_cell": 5, "molecules_per_nm2": 3.4, "height_Å": 3.5, "bonds_to_the_face": {"S–Si": {"for_each_molecule": 1.0, "mean_Å": 2.11}}, "share_of_the_face_hidden_from_above": 0.94, "widest_opening_from_above_Å": 1.6, "widest_opening_with_one_missing_Å": 2.4, "face's_protons_left_in_the_cell": {"O–H": 1}, "energy_of_adding_the_first_eV": {"r²SCAN+rVV10": 0.24, "rev-vdW-DF2": 0.19, "optB88-vdW": 0.06, "HSE06-D3(BJ)": 0.06, "ωB97M-V": 0.2, "spread": "0.18 eV (75%)"}, "notes_on_the_results": {"doubts": ["By r²SCAN+rVV10 this form wouldn't be taken up in 100 s at 100 Pa and then stay for a second, between 100 and 300 °C, so the layer may not form.", "At 200 °C, with the inhibitor at 100 Pa and what it gives off at 0.1 Pa, this layer's free energy is about 1.7 eV a cell above that of the clean face, by r²SCAN+rVV10 and a lone molecule's thermal terms. So it would fill only with more of the inhibitor, or less of that gas."]}}}, "precursor_on_a_full_layer": {"nitrided Si": {"note": "These take the layer as given, though r²SCAN+rVV10 doesn't show it to stay at 150 or 250 or 350 °C.", "cell": "1.18 nm², with 132 atoms in the slab and its layer, 2×2 k-points and a cutoff of 510 eV", "not_searched": ["The layer leaves no site for exchange of its Cl with the face's N–H.", "The clean face's reaction Si–H* + HfCl₄ → Si–HfCl₃* + HCl wasn't searched here."], "whole_molecule": {"held_by": "bonding of its Hf to an inhibitor's S", "shortest_distances_Å": {"its Hf to an inhibitor's S": 2.8}, "height_of_its_Hf_above_the_undisturbed_layer's_highest_heavy_atom_Å": -1.3, "binding_energy_eV": {"r²SCAN+rVV10": -0.87, "rev-vdW-DF2": -0.75, "optB88-vdW": -0.99, "HSE06-D3(BJ)": -1.08, "ωB97M-V": -0.98, "spread": "0.33 eV (38%)"}, "vibrations": "estimated", "desorption": {"log10_prefactor_per_second_at_250_C": 17.0, "log10_rate_constant_per_second": {"r²SCAN+rVV10": [7.1, 9.0, 10.3], "rev-vdW-DF2": [8.5, 10.2, 11.2], "optB88-vdW": [5.6, 7.8, 9.3], "HSE06-D3(BJ)": [4.6, 7.0, 8.6], "ωB97M-V": [5.8, 8.0, 9.4], "spread": [3.9, 3.2, 2.6]}}}, "log10_rate_of_the_fastest_reaction_per_site_per_second": {"r²SCAN+rVV10": [-7.0, -5.7, -4.7], "rev-vdW-DF2": [-7.2, -5.9, -4.9], "optB88-vdW": [-4.3, -3.5, -2.9], "HSE06-D3(BJ)": [-4.6, -3.7, -3.1], "ωB97M-V": [-5.7, -4.6, -3.9], "spread": [2.9, 2.4, 2.0]}}, "SiO₂": "It wasn't calculated, since this layer isn't shown to stay at any of these temperatures, by any of the methods."}, "precursor_on_a_layer_with_one_molecule_missing": {"nitrided Si": {"note": "These take the layer as given, though r²SCAN+rVV10 doesn't show it to stay at 150 or 250 or 350 °C.", "cell": "1.18 nm², with 121 atoms in the slab and its layer, 2×2 k-points and a cutoff of 510 eV", "not_searched": ["The clean face's reaction Si–H* + HfCl₄ → Si–HfCl₃* + HCl wasn't searched here."], "whole_molecule": {"held_by": "bonding of its Hf to the face's N, bonding of its Hf to an inhibitor's S and hydrogen bonding of its Cl to the face's H", "shortest_distances_Å": {"its Cl to the face's H": 2.55, "its Hf to an inhibitor's S": 2.82, "its Hf to the face's N": 2.43}, "height_of_its_Hf_above_the_undisturbed_layer's_highest_heavy_atom_Å": -1.6, "binding_energy_eV": {"r²SCAN+rVV10": -1.47, "rev-vdW-DF2": -1.32, "optB88-vdW": -1.56, "HSE06-D3(BJ)": -1.68, "ωB97M-V": -1.64, "spread": "0.36 eV (24%)"}, "vibrations": "estimated", "desorption": {"log10_prefactor_per_second_at_250_C": 18.2, "log10_rate_constant_per_second": {"r²SCAN+rVV10": [1.5, 4.7, 6.9], "rev-vdW-DF2": [3.3, 6.2, 8.1], "optB88-vdW": [0.4, 3.8, 6.1], "HSE06-D3(BJ)": [-0.9, 2.7, 5.2], "ωB97M-V": [-0.5, 3.1, 5.5], "spread": [4.2, 3.5, 2.9]}}}, "log10_rate_of_the_fastest_reaction_per_site_per_second": {"r²SCAN+rVV10": [-4.2, -1.3, -1.1], "rev-vdW-DF2": [-2.6, -1.3, -1.2], "optB88-vdW": [-3.8, -0.5, -0.1], "HSE06-D3(BJ)": [-3.8, -0.4, 0.8], "ωB97M-V": [-5.1, -1.4, -0.3], "spread": [2.5, 1.0, 2.0]}}, "SiO₂": "It wasn't calculated, since this layer isn't shown to stay at any of these temperatures, by any of the methods."}, "comparison": {"about": "These are calculated steps on ideal slabs, and no forecast of whether or where a film grows, even where the methods agree. A rule that we built on such steps called 22 of 50 published cases of selective deposition rightly (44%), where always saying “no selectivity” gets 25. What follows comes from the same states as the rates above. The precursor's uptake is how often an empty site gains it for at least a second. Where the bound molecule stays that long, every collision is assumed to count, less any that a calculated saddle before that state turns back. Otherwise it's the collisions times the chance of its likeliest reaction that leaves its central atom there. It has a range where a product can fall back or carry that atom off, or where the whole molecule, if it ignored its neighbours, would fill most sites but leaves within a second, as the further step that uses that state up takes a second or no time. Where r²SCAN+rVV10 has a by-product leave within that second, its calculated exit is the further step, and gives no range. By our own criterion the inhibitor stays where a lone molecule takes the layer's form within 100 s at 100 Pa, and then can't return to the gas within a second. A form that loses an H to a metal, or an acidic one to a bare metallic nitride's N or a metal's adsorbed O (whose hop to the metal is assumed), stays instead unless it's over 0.2 eV uphill in free energy, with that H adsorbed or gone as H₂ at 0.1 Pa, and always where we lack the H's energy. The layer is then taken to be complete, unless heat removes one of its molecules, or takes one over the top of a scission on a metal (other than a β hydrogen's), within a second, which may only thin it, and the precursor then has no rate. Nor has it where a form that wouldn't last crosses such a top, or loses one of two fragments other than H, sooner than it returns to the gas. Otherwise, where no form stays the surface is taken to be clean, though a few molecules may still break there, and where only another form does, whose layer wasn't calculated, the precursor has no rate. A layer is full by our own cut-off on what a further molecule gains, and a missing molecule's site is as it was before the inhibitor came. Further bonds, cross-links and reactions of a molecule's leftover ligands are left out, and only a few sorts of loss were searched. A form that has given off a by-product is assumed not to return, though on a hydroxylated oxide it might, by taking a neighbouring OH's proton.", "the_inhibitor's_fate": {"nitrided Si": {"r²SCAN+rVV10": ["reacts too slowly to stay", "reacts too slowly to stay", "reacts too slowly to stay"], "rev-vdW-DF2": ["stays", "stays", "stays"], "optB88-vdW": ["stays", "stays", "stays"], "HSE06-D3(BJ)": ["stays", "stays", "stays"], "ωB97M-V": ["reacts too slowly to stay", "reacts too slowly to stay", "reacts too slowly to stay"]}, "SiO₂": {"r²SCAN+rVV10": ["reacts too slowly to stay", "reacts too slowly to stay", "reacts too slowly to stay"], "rev-vdW-DF2": ["reacts too slowly to stay", "reacts too slowly to stay", "reacts too slowly to stay"], "optB88-vdW": ["reacts too slowly to stay", "reacts too slowly to stay", "reacts too slowly to stay"], "HSE06-D3(BJ)": ["reacts too slowly to stay", "reacts too slowly to stay", "reacts too slowly to stay"], "ωB97M-V": ["reacts too slowly to stay", "reacts too slowly to stay", "reacts too slowly to stay"]}}, "log10_of_the_precursor's_uptake_on_nitrided Si_over_that_on_SiO₂": {"without the inhibitor": {"r²SCAN+rVV10": [0.0, "-1.6 to 0.0", -1.8], "rev-vdW-DF2": ["-2.1 to 0.1", -1.8, -1.4], "optB88-vdW": [0.0, "-1.3 to 0.0", -1.4], "HSE06-D3(BJ)": [0.0, -0.1, -0.3], "ωB97M-V": [0.0, 0.0, -0.5], "spread": [2.1, 1.8, 1.5]}}, "at_250_C": {"the inhibitor": "By r²SCAN+rVV10, on nitrided Si the inhibitor reacts too slowly to stay, and on SiO₂ it reacts too slowly to stay. On nitrided Si the inhibitor would react in about 10^2.3 s, so a longer dose or a slightly lower barrier would leave some of it. By rev-vdW-DF2, optB88-vdW and HSE06-D3(BJ), on nitrided Si it stays.", "without the inhibitor": "By r²SCAN+rVV10, on nitrided Si the precursor is taken up by reacting (N–H* + HfCl₄ → N–HfCl₃* + HCl (one of its paths)), at about 10^2 s⁻¹, or at about 10^4 s⁻¹ if the whole molecule, which fills most sites but leaves within a second, is used up at once. On nitrided Si that uptake is an empty site's, but most sites hold the whole molecule, and so react at about 10^1 s⁻¹. On nitrided Si that reaction may have an easier way than the one that is given, so the rate may be too low. On SiO₂ the precursor is taken up by reacting (O–H* + HfCl₄ → O–HfCl₃* + HCl), at about 10^4 s⁻¹. Its calculated uptake is left undecided between the two by r²SCAN+rVV10 and optB88-vdW, but at least tenfold faster on SiO₂ by rev-vdW-DF2, but within tenfold on the two by HSE06-D3(BJ) and ωB97M-V. It's over 1 s⁻¹ on both by all 5 methods."}}, "run_times": {"about": "Measured hours of all the calculations that this pair draws on, most of which other records share. A card is a GPU.", "programs": ["dft", "dft", "PET-MAD-S 1.6.0", "simple-dftd3 1.7"], "r²SCAN+rVV10": {"core_hours": 430.66}, "rev-vdW-DF2": {"core_hours": 39.47}, "optB88-vdW": {"core_hours": 38.83}, "HSE06-D3(BJ)": {"core_hours": 146.89, "card_hours": 0.11}, "ωB97M-V": {"core_hours": 500.96, "card_hours": 0.2}, "searches, and other runs": {"core_hours": 247.61, "card_hours": 0.31}}}